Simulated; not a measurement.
{"formula": "Sr2Cu4GeAs3", "space_group": "P-4m2", "property": "orbital make-up of the electronic states", "method": {"name": "r²SCAN, with Löwdin's projections of the states", "program": "our DFT code", "known_error": "In our tests on 61 crystals, our DFT code and VASP agreed within 0.05 eV on a centre and 1 point on a share nine times in ten, but another choice of orbitals often changes a share by 10 to 60% of itself, and typically moves a centre by 0.1 eV, or by 0.3 for an early metal's d and 0.7 for a metal's p."}, "notes": ["Our DFT code projects the states on free atoms' orbitals, made orthogonal by Löwdin's method, and our own script averages over energy, so counts and shares are approximate.", "A shell's centre is the mean energy of the middle 80% of its filled states, over all its element's atoms, and its marks are the means around their 10% and 90% points. Its count includes its share of the bonds, so a formally empty shell has one too.", "Energies are from the Fermi level, and states are counted down to −12 eV, or −17 for Ge 4s, Ge 4p, As 4s and As 4p. A shell may have gaps between its marks, so its centre is a mean and needn't be a level. Weight in a distant band can pull a mark far out, and the centre too.", "Densities of states are of both spins, and are converged to about 5%, except beside narrow peaks and in dips. Those at the Fermi level are averaged over about 0.1 eV, so beside a steep edge they take in its tail.", "The rest of the states lies in shells that aren't named, such as most elements' outer s, or in no orbital, as between the atoms. Most metals' empty p shells aren't projected on, so their neighbours' counts and shares take in part of that weight.", "The empty d shell of Sr is projected on for the shares, and not for the counts.", "The d shell of Sr is wide enough to take in part of the neighbours' states, so its weight at the Fermi level can be too high."], "values": {"filled_shells": {"Cu 3d": {"electrons_per_atom": 9.7, "centre_eV": -3.13, "lower_mark_eV": -4.2, "upper_mark_eV": -1.9}, "Ge 4s": {"electrons_per_atom": 1.7, "centre_eV": -8.19, "lower_mark_eV": -10.7, "upper_mark_eV": -2.0}, "Ge 4p": {"electrons_per_atom": 3.1, "centre_eV": -3.18, "lower_mark_eV": null, "upper_mark_eV": -0.6}, "As 4s": {"electrons_per_atom": 1.7, "centre_eV": -11.22, "lower_mark_eV": -12.3, "upper_mark_eV": -5.8}, "As 4p": {"electrons_per_atom": 4.3, "centre_eV": -3.31, "lower_mark_eV": -5.5, "upper_mark_eV": -0.7}}, "states_at_the_fermi_level_per_eV_per_atom": 0.32, "mean_states_per_eV_per_atom_in_ranges_from_the_fermi_level": {"−1.5 to 0 eV": 0.48, "−0.3 to 0 eV": 0.36, "0 to 0.3 eV": 0.23, "0 to 1.5 eV": 0.16}, "shares_at_the_fermi_level_percent": {"As 4p": 42, "Cu 3d": 23, "Ge 4p": 15, "Sr 4d": 12, "As 4s": 2, "Ge 4s": 1, "the rest": 6}, "states_at_the_fermi_level_per_eV_per_atom_of_its_element": {"Sr 4d": 0.18, "Cu 3d": 0.18, "Ge 4s": 0.025, "Ge 4p": 0.47, "As 4s": 0.021, "As 4p": 0.44}}, "structure": {"cell": {"a": 4.242, "c": 10.273}, "sites": [["Sr", "2g", 0, 0.5, 0.2433], ["Cu", "1a", 0, 0, 0], ["Cu", "1b", 0.5, 0.5, 0], ["Cu", "2g", 0, 0.5, 0.6299], ["Ge", "1c", 0.5, 0.5, 0.5], ["As", "1d", 0, 0, 0.5], ["As", "2g", 0, 0.5, 0.8689]], "relaxed_in": "r²SCAN", "starting_structure": "a calculated one from the Alexandria database"}, "ground_state": {"method": "r²SCAN", "program": "our DFT code", "energy_above_hull_meV_per_atom": 14, "magnetic_order": "none"}, "notes_on_the_results": {"notes": ["Part of Ge 4p lies far down, among the s bands, which pull its lower mark down to −7.4 eV, so that isn't given as a value.", "Within 1.5 eV of the Fermi level the density of states, per eV and atom and averaged over about 0.1 eV, is highest (0.65) at the lower end of that range. Within 1.5 eV of the Fermi level it is lowest (0.088) at +1.10 eV."]}, "run_times": {"this_property": ["Our DFT code, r²SCAN single point with density of states, 2 runs (10 atoms, 324 k-points, 1,792-point k-mesh for the density of states): 25 to 38 s each on 16 vCPUs (AMD EPYC).", "Of these, the runs added for the analysis of the shells (methods run: r²SCAN) used 6.7 vCPU-minutes.", "Of these, the runs added for the analysis of the Fermi level (methods run: r²SCAN) used 10 vCPU-minutes.", "A calculation may also rest on runs that weren't added for it."]}}